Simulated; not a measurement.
{"title": "The resistivity that dilute In adds to Al", "method": "Plane-wave PAW DFT in our DFT code, at 570 eV with a Fermi–Dirac smearing of 0.1 eV. In a small cell of 64 sites, r²SCAN relaxed each defect from one or more shaken starts with no symmetry, and the lowest end was searched for lower electronic and magnetic states in each functional but LAK, which is run without spin, and only where r²SCAN finds no moment. A moment that gains under 0.01 eV is dropped. That form, and up to two within 0.2 eV of it, were then relaxed with their symmetry held in a large cell of 216 sites at the crystal's own lattice, which chose between them. The resistivity is that of a lone defect in the infinite metal, to all orders in the large cell's self-consistent potential (on 4×4×4 k-points), and is averaged over its equivalent sites and orientations. One at.% is one defect for each 100 of the crystal's atoms. PBEsol, RPBE and LAK take the same structure, scaled to their own volume of the crystal. It's the cold, dilute limit, with no phonons, clusters or Kondo effect, and with no spin–orbit coupling unless that is named.", "our tests": "In our r²SCAN tests on about ten symmetric defects in six good metals, a denser mesh or a smearing of 0.04 eV changed the resistivity by at most 2%, and a cell of half the size by at most 4% (or 5% for one very weak scatterer). On 28 impurities' places, about twice as many fresh starts of the same kinds found nothing lower by more than about 0.01 eV, but other kinds of start often did. The functionals' spread is no bound on the error. Where H, B, C, N, O, F, P, S, Cl or Ar stands for a host atom, it was also searched from farther off that site. That found a lower form or pair at about one site in five, as their records say. Other guests had that search only in a few roomy hosts. About 600 of the searched sites also had a wider search in VASP, which led to a still lower form or pair at about 4% of them, so some of the rest probably have one too.", "lab check": "This method passed its lab check on elemental metals. The main method differed from the measured residual resistivities of 67 solutes and vacancies, in 12 elemental metals, by 30% on average, where our limit for passing is 35%. The 6 vacancies were off by a factor of 1.6 on average (5 too high), and the 12 solutes in cobalt by a factor of 1.6 on average (11 too low). The worst was a magnetic solute, too low by a factor of 4.9 in r²SCAN, but within a quarter in three other functionals. The main method differed from 6 less certain values, among them Ru's only two, by a factor of 2.3 on average. We found no measurement for Rh, Ir or a compound.", "host": {"formula": "Al", "structure": "fcc", "space group": "Fm-3m (225)", "a, b and c in r²SCAN, Å": [3.995, 3.995, 3.995]}, "defects": [{"defect": "In on the Al site", "the added resistivity in the dilute limit, in µΩ·cm per at.%, as a mean over directions": {"r²SCAN": 0.303, "PBEsol": 0.271, "RPBE": 0.25, "LAK": 0.267}, "the methods' range, as % of their mean": 19, "that resistivity from the small cell, in r²SCAN": {"relaxed": 0.284, "with the host's atoms left on their sites": 0.152}, "the relaxed defect, in r²SCAN": {"nearest atoms' distances from it, Å (and those of their sites in the perfect crystal)": ["12 Al at 2.90 (2.83)"], "largest move of a host atom, Å": 0.08, "swelling of the crystal at a fixed number of sites, Å³, from the stress": 10.1}, "search": {"starts": 1}}], "series": ["The resistivity of In in place of an atom in conductors for wiring", "The resistivity of foreign atoms on the Al site of Al"], "structures, in r²SCAN": {"crystal": {"primitive vectors, Å": [[0.0, 1.9977, 1.9977], [1.9977, 0.0, 1.9977], [1.9977, 1.9977, 0.0]], "atoms, Å": ["Al 0 0 0"], "supercell, in primitive vectors": [[6, 0, 0], [0, 6, 0], [0, 0, 6]]}, "In on the Al site": {"place in the crystal, Å": [0.0, 0.0, 0.0], "nearest atoms, from there": ["In 0 0 0", "Al 2.051 2.051 0", "Al -2.051 -2.051 0", "Al 2.051 0 2.051", "Al 0 -2.051 2.051", "Al -2.051 0 -2.051", "Al 0 2.051 -2.051", "Al 0 2.051 2.051", "Al -2.051 0 2.051", "Al -2.051 2.051 0", "Al 0 -2.051 -2.051", "Al 2.051 0 -2.051", "Al 2.051 -2.051 0", "Al 0 0 3.995", "Al 0 3.995 0", "Al -3.995 0 0", "Al 3.995 0 0", "Al 0 -3.995 0", "Al 0 0 -3.995"]}}, "run_times": ["r²SCAN relaxation of the perfect crystal in our DFT code (1 atoms): 3 s on 8 vCPUs (AMD EPYC).", "r²SCAN relaxations from several starts, without symmetry, in our DFT code (64 atoms): 167 s on 16 vCPUs (Intel Xeon).", "r²SCAN search for lower electronic states in our DFT code (64 atoms): 58 s on 16 vCPUs (Intel Xeon).", "PBEsol stresses of the perfect crystal, for its volume, in our DFT code (1 atoms): 5 s on 8 vCPUs (AMD EPYC).", "PBEsol search for lower electronic states in our DFT code (64 atoms): 68 s on 16 vCPUs (Intel Xeon).", "RPBE stresses of the perfect crystal, for its volume, in our DFT code (1 atoms): 6 s on 8 vCPUs (AMD EPYC).", "RPBE search for lower electronic states in our DFT code (64 atoms): 66 s on 16 vCPUs (AMD EPYC 9755).", "r²SCAN relaxation in our DFT code (216 atoms): 64 s on 16 vCPUs (Intel Xeon).", "r²SCAN residual resistivity in our DFT code, 3 runs (64 to 216 atoms): 30 to 382 s each on 16 vCPUs (AMD EPYC 9755, Intel Xeon).", "PBEsol residual resistivity in our DFT code (216 atoms): 146 s on 16 vCPUs (AMD EPYC).", "RPBE residual resistivity in our DFT code (216 atoms): 319 s on 16 vCPUs (Intel Xeon).", "LAK stresses of the perfect crystal, for its volume, in our DFT code (1 atoms): 6 s on 8 vCPUs (AMD EPYC).", "LAK residual resistivity in our DFT code (216 atoms): 339 s on 16 vCPUs (Intel Xeon).", "r²SCAN single point on the perfect supercell in our DFT code, 2 runs (64 to 216 atoms): 6 to 13 s each on 16 vCPUs (AMD EPYC).", "PBEsol single point on the perfect supercell in our DFT code (216 atoms): 13 s on 16 vCPUs (AMD EPYC).", "RPBE single point on the perfect supercell in our DFT code (216 atoms): 14 s on 16 vCPUs (AMD EPYC).", "r²SCAN stresses of the perfect crystal, for its volume, in our DFT code (1 atoms): 4 s on 8 vCPUs (AMD EPYC)."]}